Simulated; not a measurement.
{"formula": "LaPd4Cu", "space_group": "Cmmm", "property": "optical response and colour of a metal", "method": {"name": "r²SCAN", "program": "dft", "known_error": "In our tests on 21 metals, its reflectance near 633 nm missed the measured one by 4 percentage points in the median, but by 19 to 28 in copper, TiN and AuAl₂, and in an earlier test by 38 in VN."}, "notes": ["The spectrum is that of independent particles, without local fields or spin–orbit coupling. The free electrons' damping isn't calculated, but taken as 0.1 eV. The transitions between bands are smeared by 0.1 eV, and their lifetimes, which would smooth peaks and dips, are left out.", "A reflectance is a flat surface's at normal incidence, and the colour is that of its mirror reflection in daylight. They and ε are means over polarisations. The film is free-standing and has that mean ε, and the sunlight is AM1.5G. The sphere is far smaller than the wavelength, and a value for a range is a mean over photon energy.", "r²SCAN misplaces the f levels of La, so the transitions from or to them are unreliable.", "The lowest plasmon is taken as the first energy at which ε₁ rises through zero with an ε₂ under 2, or under 5 if that zero is sharp. The strongest peak of energy loss can lie far higher."], "caution": "The crystal's structure or ground state is in some doubt; see the notes after the results.", "values": {"unscreened_plasma_energy_of_free_electrons_eV": 3.83, "least_unscreened_plasma_energy_over_polarisations_eV": 3.36, "polarisation_of_plasmon_and_onset": "along c", "lowest_plasmon_eV": 7.35, "interband_onset_eV": null, "reflectance_percent": {"450 nm": 58, "550 nm": 59, "633 nm": 58, "650 nm": 58}, "permittivity_at_633_nm": {"ε1": 0.71, "ε2": 25}, "interband_ε2": {"0.5 eV": 25, "0.75 eV": 25, "1 eV": 25, "1.25 eV": 30, "1.5 eV": 28, "2 eV": 24, "3 eV": 12, "5 eV": 7.6}, "colour_CIELAB": {"L*": 81, "a*": 0, "b*": 1, "C*": 1}, "sunlight_absorbed_by_an_opaque_piece_percent": 42, "daylight_through_a_10_nm_film_percent": 20, "width_of_hyperbolic_range_eV": 0.0, "absorption_of_a_small_sphere_in_water_um2_per_um3": {"400 to 700 nm": 15, "700 to 1350 nm": 4.5}, "mean_interband_ε2_from_800_to_2500_nm": 26}, "structure": {"cell": {"a": 5.47, "b": 8.789, "c": 4.437}, "sites": [["La", "2a", 0, 0, 0], ["Pd", "4f", 0.25, 0.25, 0.5], ["Pd", "4i", 0, 0.3395, 0], ["Cu", "2c", 0.5, 0, 0.5]], "relaxed_in": "r²SCAN", "starting_structure": "a guess, made by putting other elements into another crystal's structure, and relaxing or resizing it with learned potentials"}, "ground_state": {"method": "r²SCAN", "program": "dft", "energy_above_hull_meV_per_atom": 0, "magnetic_order": "none"}, "notes_on_the_results": {"notes": ["The free electrons' plasma energy is 3.83 eV (3.4 along a, 3.9 along b and 4.2 along c). The plasmon is given for light polarised along c, where the crystal conducts best. That polarisation's ε₁ first rises through zero at 0.89 eV, but with an ε₂ of 27 that is too damped to count as a plasmon. The lowest zero that is sharp, or has little loss, is the plasmon at 7.35 eV. By axis, the lowest plasmons are: none under 8 eV (a zero at 0.63 eV is too damped) along a, none under 8 eV (a zero at 0.99 eV is too damped) along b and 7.35 eV (a zero at 0.89 eV is too damped) along c.", "Up to 8 eV, the mean ε₂ of the transitions between bands has a local peak of 30 at 1.3 eV. For light polarised along c, the ε₂ of the transitions between bands is already over 1 at 0.3 eV, the lowest energy that is looked at, so no onset is given. A clear window, in which it stays under 1 just above the plasmon, is looked for only where the plasmon lies under 5 eV.", "At 633 nm, by axis, ε is 2.1 + 31i along a, 8.1 + 23i along b and −8.1 + 21i along c. Depending on the polarisation, it reflects 59% along a, 52% along b and 63% along c, a contrast of 11 points.", "The absorption of a small sphere of it in water has no strong, clear peak between 0.5 and 5 eV, but rises to 69 μm² per μm³ by 5 eV. The sphere's plasmon needs ε₁ near −3.5 and a small ε₂.", "From 1.36 eV to 2.49 eV, ε₁ is negative for one polarisation and positive for another, and that is the widest of several such stretches. But to count as hyperbolic it has to be larger in size than ε₂ in both, and no such range is 0.05 eV wide. Within that stretch it comes nearest at 1.79 eV, where ε is 8.2 + 30i along a, 8.5 + 22i along b and −9.6 + 25i along c.", "The remaining notes are on the crystal's structure and ground state.", "Learned potentials relaxed some other structures of this formula and put them higher, and DFT didn't calculate them, so one may still be lower."]}, "run_times": {"this_property": ["r²SCAN single point with independent-particle optics (6 atoms, 576 k-points, 64 empty bands): 50 min on 4 vCPUs (AMD EPYC)."]}}